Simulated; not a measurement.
{"formula": "CoPt3", "space_group": "Pm-3m", "property": "relaxed structure and ground state", "method": {"name": "BEEF-vdW", "program": "VASP 6.6.1", "in_general": "The crystal is relaxed with density functional theory in VASP, a plane-wave PAW code, using BEEF-vdW, a nonlocal van der Waals functional that was trained on molecules, solids and surfaces, with spin. DFT starts from a learned potential's guess (PET-MAD or PET-OMat) where that lies near the starting structure, and from the starting structure too where the guess goes far. A few collinear magnetic orders are tried wherever a moment survives, and the relaxation keeps the starting symmetry unless such an order lowers it. All this is at 0 K, for perfectly ordered crystals, without zero-point energy, spin–orbit coupling or a Hubbard U. VASP gives the energies, forces and stresses, and our own optimiser moves the atoms and the cell, with the stress corrected for the finite cutoff."}, "caution": "Some of these results are doubtful; see the notes after them.", "structure": {"cell": {"a": 3.916}, "sites": [["Co", "1a", 0, 0, 0], ["Pt", "3c", 0, 0.5, 0.5]], "relaxed_in": "BEEF-vdW", "starting_structure": "a measured one from the Crystallography Open Database", "before_relaxation": {"space_group": "Pm-3m", "cell": {"a": 3.831}, "sites": [["Co", "1a", 0, 0, 0], ["Pt", "3c", 0, 0.5, 0.5]]}}, "values": {"volume_Å3_per_atom": 15.01, "density_g_per_cm3": 17.82, "formation_energy_eV_per_atom": -0.057, "band_gap_eV": 0.0, "magnetic_order": "ferromagnetic", "net_spin_moment_μB_per_formula_unit": 3.14, "largest_atomic_spin_moment_μB": 2.11}, "measured": ["Measured at an unlisted temperature: a = 3.831 Å (Geisler and Martin, Journal of Applied Physics 23, 375, 1952; COD 1524398). The relaxed volume is 6.8% larger."], "notes_on_the_results": {"notes": ["Relaxed CoPt₃: space group Pm-3m, 4 atoms in the primitive cell, 15.01 Å³ per atom, 17.82 g/cm³", "Neighbours: Co has 12 Pt at 2.77 Å [cuboctahedron]. Pt has 4 Co at 2.77 Å and 8 Pt at 2.77 Å [cuboctahedron]. The shortest Co–Co distance is 3.92 Å.", "Formation energy: −0.057 eV per atom, from ferromagnetic hcp Co (space group P6_3/mmc) and fcc Pt (space group Fm-3m, ferromagnetic in BEEF-vdW, unlike the real metal).", "Magnetism: undecided, since the states that were compared may fill their orbitals differently. The results here are for the one that ends lowest, which is ferromagnetic, with a net moment of 3.14 μB per formula unit (μ₀M = 0.610 T). The moments within atomic spheres, whose radii are about 0.4 of each atom's shortest bond and so grow with it, are Co 2.11, Pt 0.39 μB.", "This is the lowest state found from six collinear starts. On the structure relaxed from parallel spins, rougher runs with fewer k-points give the states these energies in meV per Co, by the share of Co–Co pairs that are opposed: 1/3 at 3.92 Å, −26; parallel, 0; all at 3.92 Å, +35; 2/3 at 3.92 Å, +62. With each relaxed and with the full k-points, the best other state lies 17.4 meV per Co higher. The list leaves out the state without moments, which lies at +577.", "The rougher runs and the final ones disagree by far more than their k-points explain, so they probably reached different fillings of the orbitals. So the differences from parallel spins in the list aren't couplings of the spins and aren't counted as such, and the order is in doubt.", "Band gap (BEEF-vdW): none, so it is a metal. The density of states at the Fermi level, averaged over about 0.1 eV, is 1.36 per eV per atom. Its spin polarisation is 42%, in favour of the minority spin."], "on_the_method": {"caveats": ["The rougher runs and the final ones disagree by far more than their k-points explain, so they probably reached different fillings of the orbitals. So the differences from parallel spins in the list aren't couplings of the spins and aren't counted as such, and the order is in doubt."]}}, "run_times": {"this_calculation": ["VASP, BEEF-vdW single point, 10 runs: from 20 s (4 atoms, 500 k-points, light settings) to 13 min (8 atoms, 384 k-points, spin-polarised) on 16 vCPUs, summing to 28 min.", "The learned potential PET-OMat, finite-difference Hessian to precondition DFT's relaxation, 3 runs: from 9 s (4 atoms) to 9 s (8 atoms) on 4 vCPUs (AMD EPYC), summing to 27 s.", "VASP, BEEF-vdW relaxation, 4 runs (spin-polarised): from 6.6 min (4 atoms, 500 k-points, 4 steps) to 32 min (8 atoms, 384 k-points, 3 steps) on 16 vCPUs, summing to 76 min.", "VASP, BEEF-vdW single point with band energies (4 atoms, 2,048 k-points, bands at 85 k-points, spin-polarised): 7.5 min on 16 vCPUs (AMD EPYC).", "Together these used 30 vCPU-hours."]}}